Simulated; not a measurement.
{"formula": "Rh3PdSn2", "space_group": "Cmmm", "property": "relaxed structure and formation energy", "method": {"name": "r²SCAN", "program": "dft", "known_error": "On alloys and other crystals with few anions or none in our tests, it missed measured formation enthalpies by 0.05 eV per atom and volumes by 1.5% on average. Its competing phases and elements may have used any of our builds. Put on one zero, their energies agreed within 0.13 meV per atom in nine of ten, but about one magnetic run in fifty ended in another state."}, "notes": ["A learned potential took the relaxation's first steps, and DFT finished it. No distortion of lower symmetry was looked for, except any that an order of spins or orbitals brings, so the crystal may be unstable against one.", "The values with spin–orbit coupling rest on a further run, with no atom moved. All the others leave it out.", "The hull is built from a list of measured and predicted phases of these elements, in the same method. Most of those were relaxed by a learned potential and then loosely by DFT, which in a few left the potential's cell as it was.", "In our tests the cohesive energies of 22 transition metals missed by 0.4 eV per atom on average, and a compound carries its elements' errors in proportion.", "The states at the Fermi level are averaged over about 0.1 eV.", "A label such as Rh1 counts that element's sites, in the structure's order.", "The formation energy is relative to fcc Rh, fcc Pd (ferromagnetic in r²SCAN, unlike the real metal; the moments lower that metal by about 10 meV per Pd atom) and grey Sn.", "r²SCAN puts grey tin, the reference for Sn, about 0.1 eV per atom too far below white tin, the metal (against the real difference in Mehl et al., arXiv:2010.07168). So a metal's formation energy can be about 0.1 eV too high for each Sn atom, as our fit to measured intermetallics also finds, with a wide scatter. That changes its energy above the hull only where elemental Sn is a competing phase."], "structure": {"cell": {"a": 4.153, "b": 12.545, "c": 3.652}, "sites": [["Rh", "2a", 0, 0, 0], ["Rh", "4i", 0, 0.3277, 0], ["Pd", "2c", 0.5, 0, 0.5], ["Sn", "4j", 0, 0.1561, 0.5]], "relaxed_in": "r²SCAN", "before_relaxation": {"source": "a calculated one from the Alexandria database", "space_group": "Cmmm", "cell": {"a": 4.188, "b": 12.688, "c": 3.685}, "sites": [["Rh", "2a", 0, 0, 0], ["Rh", "4i", 0, 0.3279, 0], ["Pd", "2c", 0.5, 0, 0.5], ["Sn", "4j", 0, 0.1559, 0.5]]}}, "values": {"formation_energy_eV_per_atom": -0.337, "energy_above_hull_meV_per_atom": 81, "cohesive_energy_eV_per_atom": 4.83, "band_gap_eV": 0.0, "states_at_fermi_level_per_eV_per_atom": 0.58, "unenhanced_sommerfeld_coefficient_mJ_per_K2_per_mol_of_atoms": 1.37, "density_g_per_cm3": 11.39, "volume_Å3_per_atom": 15.85, "magnetic_order": "none", "formation_energy_with_spin_orbit_eV_per_atom": -0.333, "band_gap_with_spin_orbit_eV": 0.0, "states_at_fermi_level_with_spin_orbit_per_eV_per_atom": 0.58, "dimensions_of_bonding": 3, "is_polar": false, "nearest_neighbours_Å": {"Rh–Sn": 2.68, "Rh–Pd": 2.77}, "neighbours": {"Rh1": "4 Sn at 2.68 Å, 4 Pd at 2.77 Å and 4 Rh at 3.00 Å [cuboctahedron]", "Rh2": "6 Sn (4 at 2.77 and 2 at 2.82 Å), 2 Pd at 2.83 Å and 4 Rh (2 at 2.85 and 2 at 3.00 Å) [cuboctahedron]", "Pd": "8 Rh (4 at 2.77 and 4 at 2.83 Å) and 4 Sn at 2.85 Å [cuboctahedron]", "Sn": "8 Rh (2 at 2.68, 4 at 2.77 and 2 at 2.82 Å), 2 Pd at 2.85 Å and 2 Sn at 3.14 Å [cuboctahedron]"}, "shortest_distances_of_other_pairs_Å": {"Pd–Pd": 3.65}, "lowest_mixture_of_other_formulas": [{"formula": "Rh2Sn", "space_group": "Pnma", "share_of_atoms": 0.5, "formation_energy_eV_per_atom": -0.373, "structure_is_from": "the Materials Project"}, {"formula": "RhPdSn", "space_group": "Pnma", "share_of_atoms": 0.5, "formation_energy_eV_per_atom": -0.463, "structure_is_from": "OQMD"}], "energy_above_that_mixture_meV_per_atom": 81}, "notes_on_the_results": {"notes": ["Another structure of this formula, one from Alexandria in space group Pmc2_1, lies 81 meV per atom below the crystal. That structure has a formation energy of −0.418 eV per atom and 16.0 Å³ per atom, and is listed with 12 atoms in its primitive cell. On its own mesh of k-points, that structure's gap is zero in r²SCAN.", "No lower state came from starting with parallel or opposed spins."]}, "run_times": {"relaxation_and_ground_state": ["The learned potential PET-MAD, first guess at the structure, which DFT may not use (6 atoms): 17 s on 4 vCPUs (AMD EPYC).", "r²SCAN single point, 14 runs: from 11 s (6 atoms, 384 k-points, light settings) to 34 s (12 atoms, 162 k-points, spin-polarised, light settings) on 4 vCPUs (Intel Xeon), summing to 5.3 min.", "r²SCAN relaxation (6 atoms, 378 k-points, 5 steps): 22 s on 4 vCPUs (Intel Xeon).", "r²SCAN single point with band energies (6 atoms, 448 k-points, bands at 358 k-points): 13 s on 16 vCPUs (Intel Xeon).", "r²SCAN single point with density of states (6 atoms, 192 k-points, 1,536-point k-mesh for the density of states): 16 s on 4 vCPUs (Intel Xeon).", "r²SCAN+SOC single point with density of states (6 atoms, 192 k-points, 1,536-point k-mesh for the density of states): 18 s on 16 vCPUs (Intel Xeon).", "Together these used 33 vCPU-minutes."]}}